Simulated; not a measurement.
{"step": "Ni(CH2CHCH2)* + H* → Ni* + CH3CHCH2*", "face": "Ni₂Al₃(10-11)", "about": "Part of a network of reactions for the thermal atomic layer deposition of Ni2Al3 on itself. The slab was cut from the crystal at rev-vdW-DF2's lattice (a = 4.023, c = 4.895 Å), and is 8.5 Å thick, with its lowest 56% of atoms held and Al outermost. In rev-vdW-DF2 it had the lowest surface energy of 27 endings of 9 low-index faces that aren't polar, each in its smallest cell, at chemical potentials midway between those of the film's equilibria with its two neighbouring solids. In rev-vdW-DF2's tests of this slab with Cl, CO and an adatom, a finer k-mesh than the energies' moved an energy of adsorption by up to 0.01 eV (0.9%), a wider cell (where the site was the same) by 0.01 eV (0.9%), and more held layers by 0.04 eV (2.9%), where the percentages are of those energies' mean size.", "method": "Plane-wave PAW DFT in our DFT code. rev-vdW-DF2 made the structures and vibrations, from starts that learned potentials proposed, and r²SCAN+rVV10, optB88-vdW and RPBE are single points on those structures. optB88-vdW is close kin to rev-vdW-DF2, so their agreement shows little, and RPBE has no dispersion, so it binds large fragments too weakly. A star marks what is adsorbed. Each fragment is alone in its cell on a clean face, where a film that grows is crowded and rough. Energies are electronic, with no zero-point energy unless they say so. The slab is Al60Ni30, with its lowest 50 atoms held, in a cell of 1.21 nm² by 25 Å, with a dipole correction. Its k-mesh is 2×2 shifted for structures and 3×3 for energies, which are extrapolated from a Gaussian smearing of 0.2 eV. Each energy had a search for lower electronic states. rev-vdW-DF2's also tested for a magnet, and the other methods have spin only where it found one. Wavenumbers are with the slab held still, so by the reduced mass the stretch of a bond to one of its atoms is too low, by up to about half where that atom is much the lighter. Reactants and products are each at their lowest found, and apart, from runs that aren't among those timed here. Atoms count as bonded within 1.22 times the sum of their covalent radii plus 0.1 Å, and hollows of different stacking aren't told apart.", "search": "The learned potential PET-MAD began 32 scans, and refined the lowest, which it also tried at 24 other places. Another learned potential climbed from 32 copies of the lowest tops. DFT tried 2 of the lowest paths, and a lower one may exist. Moves between sites and conformers are taken to be faster than the step. One calculator jumped between all these structures, which is the likely cause of any warning on its trajectory's energy.", "known_errors": ["Against 15 barriers of small molecules on Ru, Rh, Ir and NiAl, derived from measurements (three are those of functionals that match molecular beams, one of them RPBE), the mean absolute error was 0.41 eV (46% of the mean size) in rev-vdW-DF2, 0.50 (55%) in r²SCAN+rVV10, 0.35 (39%) in optB88-vdW and 0.16 (18%) in RPBE. On average rev-vdW-DF2 put the 7 from the gas 0.56 eV (77%) too low, the 5 splittings on the surface 0.29 eV (31%) too low and the 3 recombinations 0.28 eV (22%) too high. In rev-vdW-DF2, 29 differences between them of over 0.2 eV (0.87 on average) were 58% off, and 86% had the right sign. So rev-vdW-DF2 missed our pass mark (0.2 eV and 25%, with differences under 50% off and 85% right in sign). RPBE met it. Trends between faces are barely tested. No measured case had a halogen, a precursor or a large ligand, or was on Mo or a silicide.", "In all 26 whole reactions that were checked against tabulated enthalpies (of metal halides, carbonyls and RuO₄), all four methods put the way from the gaseous precursor to the film too far uphill, by a mean 1.6 to 1.9 eV a molecule (47% to 57% of the mean size). Their spread doesn't show this error, and how it's shared among the steps is unknown.", "A random 162 steps were searched again on PET-MAD alone, about three times as hard and from another seed. In rev-vdW-DF2 its top was over 0.1 eV lower (about 14% of a typical barrier) in 24, and that much higher in 11. Only 10 of the lower ones were converged saddles that lead to the products, and those were at most 0.5 eV lower.", "As a test of the program alone, VASP made r²SCAN+rVV10 single points on the same structures for 1099 steps of smaller fragments without spin. Its barriers differed from our DFT code's by a mean 0.004 eV (0.6% of their mean size), and by at most 0.03."], "outcome": "The top is a saddle that was converged on DFT's forces, with a negative curvature along its mode. DFT relaxations from its two sides gave the structures before and after it. Those could stop at 0.05 eV/Å, so either may be a shelf and no true minimum. It's the highest point of a path of several stages, not all of which DFT followed.", "top_above_the_reactants_eV": {"rev-vdW-DF2": 1.3, "r²SCAN+rVV10": 1.61, "optB88-vdW": 1.27, "RPBE": 1.41, "range": "0.34 eV, 24% of their mean size (0.34 eV without RPBE)"}, "reaction_energy_eV": {"rev-vdW-DF2": 0.15, "r²SCAN+rVV10": 0.43, "optB88-vdW": 0.09, "RPBE": 0.11, "range": "0.34 eV, 174% of their mean size (0.34 eV without RPBE)", "signs": "agree"}, "rates": {"about": "By transition-state theory, at kT/h over the highest in free energy of the top and the two sides, with no tunnelling, diffusion or count of equivalent paths. Where two fragments meet, a constant is per site, and is to be multiplied by both coverages. The adsorbate's atoms vibrate harmonically on a rigid slab, with imaginary modes and those under 50 cm⁻¹ raised to that, which understates the entropy of what is loosely bound.", "°C": [200, 300, 400], "forward": {"rev-vdW-DF2_zero_point_change_to_the_top_eV": 0.1, "rev-vdW-DF2_prefactor_over_the_top_at_300_°C_per_s": "1.8e+12", "log10_rate_constant_per_s": {"rev-vdW-DF2": [-2.6, 0.0, 1.8], "r²SCAN+rVV10": [-5.9, -2.7, -0.5], "optB88-vdW": [-2.2, 0.3, 2.0], "RPBE": [-3.7, -0.9, 1.0], "range": [3.7, 3.0, 2.5], "range_without_RPBE": [3.7, 3.0, 2.5]}}, "backward": {"rev-vdW-DF2_zero_point_change_to_the_top_eV": -0.01, "rev-vdW-DF2_prefactor_over_the_top_at_300_°C_per_s": "4.7e+12", "log10_rate_constant_per_s": {"rev-vdW-DF2": [0.5, 2.7, 4.2], "r²SCAN+rVV10": [0.2, 2.4, 3.9], "optB88-vdW": [0.2, 2.4, 3.9], "RPBE": [-1.0, 1.4, 3.1], "range": [1.5, 1.3, 1.1], "range_without_RPBE": [0.3, 0.3, 0.3]}}}, "in_rev-vdW-DF2": {"apart": {"Ni(CH2CHCH2)*": "Ni to 4 Al; C to 1 Al", "H*": "H to 1 Al", "Ni*": "Ni to 4 Al", "CH3CHCH2*": "C to 1 Al (×2)"}, "along_the_path": {"before": {"eV_against_the_top_on_the_structures_mesh": -1.11, "parting_Ni1–C5_Å": 2.2, "forming_C2–H10_Å": 1.1, "bonded": "Ni to 4 Al; C to 1 Al (×2)"}, "top": {"eV_against_the_top_on_the_structures_mesh": 0.0, "parting_Ni1–C5_Å": 3.21, "forming_C2–H10_Å": 1.1, "bonded": "Ni to 4 Al; C to 1 Al (×2)"}, "after": {"eV_against_the_top_on_the_structures_mesh": -1.57, "parting_Ni1–C5_Å": 4.24, "forming_C2–H10_Å": 1.1, "bonded": "Ni to 8 Al; C to 1 Al (×2)"}}, "at_the_top": {"bonds_to_the_slab_Å": {"Ni1–Al(s)": [2.24, 2.28, 2.31, 2.41], "C5–Al(s)": [2.06], "C7–Al(s)": [2.04]}, "own_bonds_Å": {"C2–C5": 1.53, "C5–C7": 1.54}, "bader_charge_e": "not given, as its basins were doubtful", "work_function_eV": {"clean": 3.87, "with_it": 4.12}, "largest_move_of_a_slab_atom_Å": 0.76, "wavenumbers_cm-1": "19i 60 84 148 196 205 215 246 363 388 507 567 822 887 958 1003 1033 1072 1147 1252 1340 1370 1418 1438 2860 2898 2908 2916 2957 2961", "structure_Å": "Ni1 0.00 0.00 0.62; C2 -2.98 -2.13 2.99; H3 -2.92 -2.48 4.04; H4 -3.73 -2.78 2.50; C5 -1.62 -2.21 2.30; H6 -0.92 -1.54 2.82; C7 -1.04 -3.64 2.24; H8 -1.69 -4.35 2.76; H9 -0.05 -3.69 2.73; H10 -3.38 -1.10 3.01; Al(s) -1.98 1.18 -0.07; Al(s) 1.84 -1.09 -0.16; Al(s) 0.50 2.11 0.06; Al(s) -1.73 -1.51 0.36; Al(s) -0.87 -4.22 0.29"}}, "notes_on_the_results": {"doubts": ["The top moves an atom of the slab by 0.76 Å, so it doesn't simply lie on the face as that was cut.", "The minimum just after the top lies 0.43 eV below the products apart, so the way back from there is that much higher."]}, "run_times": ["a search for a fragment's poses with the learned potential PET-MAD (99 atoms): 758 s on 16 vCPUs (AMD EPYC).", "a search for a step's saddles with the learned potential PET-MAD (100 atoms): 3,501 s on 16 vCPUs (Intel Xeon).", "rev-vdW-DF2 search for a saddle and its ends in our DFT code, with the learned potential PET-MAD choosing the steps (100 atoms): 635 s on 16 vCPUs (AMD EPYC).", "rev-vdW-DF2 relaxation of a slab in our DFT code (90 atoms): 31 s on 16 vCPUs (AMD EPYC).", "rev-vdW-DF2 single point on a slab in our DFT code, with a search for lower electronic states, 3 runs (90 to 100 atoms): 43 to 650 s each on 16 vCPUs (Intel Xeon).", "r²SCAN+rVV10 single point on a slab in our DFT code, with a search for lower electronic states, 2 runs (90 to 100 atoms): 135 to 416 s each on 16 vCPUs (AMD EPYC, Intel Xeon).", "optB88-vdW single point on a slab in our DFT code, with a search for lower electronic states, 2 runs (90 to 100 atoms): 32 to 154 s each on 16 vCPUs (AMD EPYC, Intel Xeon).", "RPBE single point on a slab in our DFT code, with a search for lower electronic states, 2 runs (90 to 100 atoms): 42 to 83 s each on 16 vCPUs (AMD EPYC, Intel Xeon).", "searches for saddles and their ends with a learned potential, and not DFT (100 atoms): 30 s on one shared H100.", "rev-vdW-DF2 force constants of an adsorbate by finite differences in our DFT code, 2 runs (100 atoms): 390 to 632 s each on 16 vCPUs (AMD EPYC, Intel Xeon)."]}